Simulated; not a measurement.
{"formula": "Ca2VWO6", "space_group": "I4/m", "property": "refractive index and optical absorption", "method": {"name": "r²SCAN+U by independent particles, moved to HSE06's gap, without excitons, local fields, phonons or spin–orbit coupling", "program": "dft", "known_error": "We have no test on magnets, and in our tests on 54 other crystals with direct gaps over 1.2 eV, it missed the refractive index measured below the gap by 3% on average."}, "notes": ["In a magnet one shift for all transitions is crude, and those within an ion's own shell, which colour many such crystals, are missing. Its magnetic order, with its orbitals, has less symmetry than the given structure, and so adds to any difference between polarisations. Domains, or warmth, would average that part out. If p, d or f levels of W form a band edge, spin–orbit coupling mixes them, which can brighten a weak or forbidden transition, though not one that parity forbids, and can shrink the spread between polarisations.", "Spin–orbit coupling, which is left out, may change the gap and this spectrum.", "The onsets share the error of HSE06's gap. In our tests on 44 magnetic insulators of 3d metals, HSE06 missed the measured gap, mostly an edge of absorption, by 0.7 eV on average, and was usually too wide.", "The remaining notes are on the crystal's structure and ground state.", "The gap in r²SCAN+U may be too narrow, but a U on Mo or W can also open a gap in a crystal that is really a metal.", "The magnetic orders were compared without spin–orbit coupling, which is strong on W, and can change which is lowest.", "r²SCAN+U can choose the wrong magnetic order, or give one to a crystal that really has none."], "caution": "Some of these results are doubtful; see the notes after them.", "structure": {"cell": {"a": 5.451, "c": 7.818}, "sites": [["Ca", "4d", 0, 0.5, 0.25], ["V", "2a", 0, 0, 0], ["W", "2b", 0, 0, 0.5], ["O", "4e", 0, 0, 0.2572], ["O", "8h", 0.1869, 0.3097, 0]], "relaxed_in": "r²SCAN+U (U = 1 eV on V and 3 eV on W)", "starting_structure": "a calculated one from the Open Quantum Materials Database"}, "values": {"refractive_index_at_long_wavelengths": 2.58, "electronic_permittivity": 6.7, "refractive_index_at_589_nm": 3.79, "refractive_index_at_589_nm_by_polarisation": {"across c": 2.84, "along c": 5.6}, "birefringence_at_long_wavelengths": 0.358, "birefringence_at_589_nm": 2.767, "abbe_number": null, "onset_of_direct_absorption_at_1_per_μm_eV": 1.32, "onset_above_band_gap_eV": 0.18, "onset_of_direct_absorption_at_10_per_μm_eV": 1.33, "direct_absorption_at_589_nm_per_μm": 21, "efficiency_of_an_ideal_solar_cell_0.5_μm_thick_by_direct_absorption_percent": 25.1}, "ground_state": {"method": "r²SCAN+U", "program": "dft", "energy_above_hull_meV_per_atom": 37, "magnetic_order": "antiferromagnetic"}, "notes_on_the_results": {"notes": ["Those differ slightly, which adds to the error of any difference between the runs, and can by itself fail a check.", "Every transition is moved up by 0.05 eV, which makes the least direct gap 1.32 eV, as in HSE06. The band gap in HSE06 is 1.14 eV, and without phonons nothing is absorbed between the two. The spectrum's run in the DFT code moved the transitions down by 0.67 eV, and our own script moved them from there to HSE06's direct gap, keeping their dipoles and finding the change in ε₁ by the Kramers–Kronig relation.", "The transition across r²SCAN+U's least direct gap is weak: its Kane energy 2|p|²/m is 0.58 eV, as a mean over polarisations (0.86 across c and 0.00 along c). No transition at that point up to 3.0 eV higher has a mean Kane energy of 1 eV. But absorption is strong just above that gap, so the transition across the least direct gap doesn't describe the edge.", "Some polarisation reaches 1 per μm at 1.32 eV, and each has done so by 1.92 eV. But they don't all reach it at once until 2.16 eV. By axis, it is first reached at 1.32 eV across c and 1.92 eV along c.", "Up to 8 eV, the mean ε₂, smoothed by 0.1 eV, has peaks of 5.3 at 1.4 eV, 8.0 at 2.2 eV and 5.6 at 5.8 eV.", "Light of 589 nm lies above the direct gap, so the index there is the real part of a complex one, which we haven't tested and which can change fast with the wavelength. The mean index doesn't rise from 656 nm to 486, where it is 2.75 and 1.94, so it has no Abbe number.", "The mean indices, the absorption, its onsets and the efficiency are from n and k averaged over the three principal polarisations, whose permittivities are the eigenvalues of the complex tensor. The electronic permittivity is the mean of those eigenvalues in the static limit, and so needn't be the mean index squared. At 589 nm the three polarisations have indices of 2.83, 2.94 and 5.60, and coefficients 4πk/λ of 0.67, 23 and 39 per μm. The calculated state has less symmetry than the space group, so the principal polarisations aren't those that the space group singles out, and this spectrum is that of one domain. A figure across c is from ε averaged over that plane. The onsets that are given for single polarisations are for linear ones, which needn't be these. Where the polarisations differ much, a real film or powder can be far from their mean, depending on its grains' size and orientation.", "Sunlight (AM1.5G) offers 42.9 mA/cm² above the band gap of 1.14 eV, of which a film 500 nm thick on a mirror, with no reflection at its front, absorbs 32.4 by direct transitions. With only the radiative loss of a perfect absorber with that gap, a film's efficiency would be 25.1%.", "The order of its spins splits polarisations that the given structure makes alike, so the spread of the onsets is unsure, and the birefringence may owe something to that order.", "HSE06 can hold up moments and open a false gap in a compound of a 4d or 5d metal that is really a metal, as many ruthenates and molybdates are.", "The remaining notes are on the crystal's structure and ground state.", "Another structure of this formula, one from the Materials Project in space group P2_1/c, lies 34 meV per atom below the crystal.", "The lowest calculated mixture of competing phases rests on the fitted energy of W, with which that metal's compounds are usually off by 0.1 eV for each of its atoms, and seldom by over 0.3. Alloys and other metal-rich compounds of W are left out in r²SCAN+U, and one of them might lower the mixture."]}, "run_times": {"this_property": ["HSE06 single point with band energies (20 atoms, 32 k-points, bands at 1 k-point, spin-polarised): 35 s on 16 vCPUs (AMD EPYC).", "PBEsol+U single point (20 atoms, 16 k-points, spin-polarised): 8 s on 4 vCPUs (AMD EPYC).", "HSE06 single point (20 atoms, 32 k-points, spin-polarised): 26 s on 16 vCPUs (AMD EPYC).", "PBEsol+U search for the lowest filling of the orbitals (20 atoms, 16 k-points, spin-polarised, light settings): 50 s on 4 vCPUs (Intel Xeon).", "PBEsol+U single point (20 atoms, 16 k-points, spin-polarised): 7 s on 16 vCPUs (Intel Xeon).", "HSE06 single point with band energies, 2 runs (20 atoms, 32 k-points, bands at 1 k-point, spin-polarised): 4.0 to 4.8 min each on 16 vCPUs (Intel Xeon).", "r²SCAN+U single point with independent-particle optics (20 atoms, 216 k-points, 177 bands, k·p interpolation between the k-points, spin-polarised): 79 s on 16 vCPUs (AMD EPYC).", "r²SCAN+U single point with independent-particle optics (20 atoms, 216 k-points, 1 k-point for the optics, 66 empty bands, spin-polarised): 62 s on 16 vCPUs (AMD EPYC).", "Together these used 3.3 vCPU-hours.", "Of these, the runs added for a hybrid functional (methods run: HSE06, PBEsol+U) used 2.7 vCPU-hours.", "Of these, the runs added for an absorption spectrum (methods run: r²SCAN+U) used 38 vCPU-minutes.", "A calculation may also rest on runs that weren't added for it."]}}